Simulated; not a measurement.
{"formula": "Fr4BrCl3", "space_group": "Cmmm", "property": "electric field gradients and quadrupole couplings", "method": {"name": "r²SCAN+rVV10", "program": "dft", "known_error": "In our tests on 74 crystals, 83 quadrupole couplings of various elements lay typically 10% from the measured ones, and within 25% four times in five, though small ones can be far off."}, "notes": ["The gradients are for atoms at rest. Vzz is the tensor's principal value of largest size. A coupling is the size of eQVzz/h, for the isotope's tabulated quadrupole moment Q (Stone, IAEA, INDC(NDS)-0833, 2021). A site's number counts its element's sites in the structure's order.", "We haven't compared a gradient at Fr1 and Fr2 with measurement, so the known error doesn't cover it.", "The values leave out spin–orbit coupling.", "The remaining notes are on the crystal's structure and ground state.", "Nearly all the compounds of Fr from which the hull is built are copies of like elements' compounds, so a missing competing phase is likelier than usual.", "The gap of a halide in r²SCAN+rVV10 is typically 25 to 35% too narrow, by our tests.", "With spin–orbit coupling a gap in r²SCAN+rVV10 is usually too narrow, so it needn't be nearer the real one than the gap without."], "caution": "Some of these results are doubtful; see the notes after them.", "structure": {"cell": {"a": 10.105, "b": 14.291, "c": 5.052}, "sites": [["Fr", "4g", 0.2413, 0, 0], ["Fr", "4j", 0, 0.2458, 0.5], ["Br", "2c", 0.5, 0, 0.5], ["Cl", "2d", 0, 0, 0.5], ["Cl", "4e", 0.25, 0.25, 0]], "relaxed_in": "r²SCAN+rVV10", "starting_structure": "a guess, made by putting other elements into another crystal's structure, with its cell estimated from like compounds, by learned potentials and a fit to DFT's volumes"}, "values": {"sites": {"Fr1": {"Vzz_1e21_V_per_m2": 1.39, "asymmetry": 0.3}, "Fr2": {"Vzz_1e21_V_per_m2": -1.36, "asymmetry": 0.09}, "Br": {"Vzz_1e21_V_per_m2": 0.23, "asymmetry": 0.73, "isotope": "79Br", "quadrupole_coupling_size_MHz": 1.75, "highest_NQR_line_MHz": 0.953}, "Cl1": {"Vzz_1e21_V_per_m2": -0.075, "asymmetry": 0.99, "isotope": "35Cl", "quadrupole_coupling_size_MHz": 0.149, "highest_NQR_line_MHz": 0.086}, "Cl2": {"Vzz_1e21_V_per_m2": 0.14, "asymmetry": 0.92, "Vzz_axis": "at 42° to its shortest bond (to Fr)", "isotope": "35Cl", "quadrupole_coupling_size_MHz": 0.276, "highest_NQR_line_MHz": 0.156}}}, "ground_state": {"method": "r²SCAN+rVV10", "program": "dft", "energy_above_hull_meV_per_atom": 52, "magnetic_order": "none"}, "notes_on_the_results": {"notes": ["By Löwdin's projections, Cl1's p orbital along the axis of Vzz holds 1.94 electrons, and the two across it 1.94 each on average; Cl2's p orbital along the axis of Vzz holds 1.94 electrons, and the two across it 1.94 each on average. These counts move charge from anions to cations, so they compare only between sites with like neighbours, and to about 0.03 electron. In our tests an imbalance of under 0.2 electron followed the gradient poorly.", "Where the asymmetry is near 1, Vzz's sign and axis say little."]}, "run_times": {"this_property": ["r²SCAN+rVV10 single point with electric field gradients (8 atoms, 120 k-points): 44 s on 4 vCPUs (Intel Xeon).", "r²SCAN+rVV10 single point (8 atoms, 120 k-points): 58 s on 4 vCPUs (Intel Xeon).", "Together these used 6.8 vCPU-minutes."]}}